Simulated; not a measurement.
{"step": "(Cp)* → cyclo[CCHCHCHCH]* + H*", "abbreviations": {"Cp": "cyclopentadienyl, C5H5"}, "face": "RuAl(100)", "about": "Part of a network of reactions for the thermal atomic layer deposition of RuAl on itself. The slab was cut from the crystal at rev-vdW-DF2's lattice (a = 2.993 Å), and is 8.8 Å thick, with its lowest 57% of atoms held and Al outermost. In rev-vdW-DF2 it had the lowest surface energy of 8 endings of 5 low-index faces that aren't polar, each in its smallest cell, at chemical potentials midway between those of the film's equilibria with its two neighbouring solids. In rev-vdW-DF2's tests of this slab with Cl, CO and an adatom, a finer k-mesh than the energies' moved an energy of adsorption by up to 0.02 eV (0.9%), a wider cell (where the site was the same) by 0.02 eV (0.9%), and more held layers by 0.02 eV (1.2%), where the percentages are of those energies' mean size.", "method": "Plane-wave PAW DFT in our DFT code. rev-vdW-DF2 made the structures and vibrations, from starts that learned potentials proposed, and r²SCAN+rVV10, optB88-vdW and RPBE are single points on those structures. optB88-vdW is close kin to rev-vdW-DF2, so their agreement shows little, and RPBE has no dispersion, so it binds large fragments too weakly. A star marks what is adsorbed. Each fragment is alone in its cell on a clean face, where a film that grows is crowded and rough. Energies are electronic, with no zero-point energy unless they say so. The slab is Al48Ru36, with its lowest 48 atoms held, in a cell of 1.07 nm² by 27.5 Å, with a dipole correction. Its k-mesh is 2×2 shifted for structures and 3×3 for energies, which are extrapolated from a Gaussian smearing of 0.2 eV. Each energy had a search for lower electronic states. rev-vdW-DF2's also tested for a magnet, and the other methods have spin only where it found one. Wavenumbers are with the slab held still, so by the reduced mass the stretch of a bond to one of its atoms is too low, by up to about half where that atom is much the lighter. Reactants and products are each at their lowest found, and apart, from runs that aren't among those timed here. Atoms count as bonded within 1.22 times the sum of their covalent radii plus 0.1 Å, and hollows of different stacking aren't told apart.", "search": "The learned potential PET-MAD began 18 scans and 40 guesses with the bonds half made, and refined the lowest, which it also tried at 24 other places. Another learned potential climbed from 32 copies of the lowest tops. DFT tried 4 of the lowest paths, and a lower one may exist. Moves between sites and conformers are taken to be faster than the step. One calculator jumped between all these structures, which is the likely cause of any warning on its trajectory's energy.", "known_errors": ["Against 15 barriers of small molecules on Ru, Rh, Ir and NiAl, derived from measurements (three are those of functionals that match molecular beams, one of them RPBE), the mean absolute error was 0.41 eV (46% of the mean size) in rev-vdW-DF2, 0.50 (55%) in r²SCAN+rVV10, 0.35 (39%) in optB88-vdW and 0.16 (18%) in RPBE. On average rev-vdW-DF2 put the 7 from the gas 0.56 eV (77%) too low, the 5 splittings on the surface 0.29 eV (31%) too low and the 3 recombinations 0.28 eV (22%) too high. In rev-vdW-DF2, 29 differences between them of over 0.2 eV (0.87 on average) were 58% off, and 86% had the right sign. So rev-vdW-DF2 missed our pass mark (0.2 eV and 25%, with differences under 50% off and 85% right in sign). RPBE met it. Trends between faces are barely tested. No measured case had a halogen, a precursor or a large ligand, or was on Mo or a silicide.", "A random 162 steps were searched again on PET-MAD alone, about three times as hard and from another seed. In rev-vdW-DF2 its top was over 0.1 eV lower (about 14% of a typical barrier) in 24, and that much higher in 11. Only 10 of the lower ones were converged saddles that lead to the products, and those were at most 0.5 eV lower.", "As a test of the program alone, VASP made r²SCAN+rVV10 single points on the same structures for 1099 steps of smaller fragments without spin. Its barriers differed from our DFT code's by a mean 0.004 eV (0.6% of their mean size), and by at most 0.03."], "outcome": "The top is a saddle that was converged on DFT's forces, with a negative curvature along its mode. DFT relaxations from its two sides gave the structures before and after it. Those could stop at 0.05 eV/Å, so either may be a shelf and no true minimum.", "top_above_the_reactants_eV": {"rev-vdW-DF2": 1.64, "r²SCAN+rVV10": 1.67, "optB88-vdW": 1.67, "RPBE": 1.62, "range": "0.05 eV, 3% of their mean size (0.03 eV without RPBE)"}, "reaction_energy_eV": {"rev-vdW-DF2": 0.4, "r²SCAN+rVV10": 0.59, "optB88-vdW": 0.32, "RPBE": 0.44, "range": "0.27 eV, 62% of their mean size (0.27 eV without RPBE)", "signs": "agree"}, "rates": {"about": "By transition-state theory, at kT/h over the highest in free energy of the top and the two sides, with no tunnelling, diffusion or count of equivalent paths. Where two fragments meet, a constant is per site, and is to be multiplied by both coverages. The adsorbate's atoms vibrate harmonically on a rigid slab, with imaginary modes and those under 50 cm⁻¹ raised to that, which understates the entropy of what is loosely bound.", "°C": [200, 300, 400], "forward": {"rev-vdW-DF2_zero_point_change_to_the_top_eV": -0.16, "rev-vdW-DF2_prefactor_over_the_top_at_300_°C_per_s": "1.1e+12", "log10_rate_constant_per_s": {"rev-vdW-DF2": [-3.7, -0.9, 1.0], "r²SCAN+rVV10": [-4.1, -1.3, 0.7], "optB88-vdW": [-4.0, -1.2, 0.8], "RPBE": [-3.6, -0.8, 1.1], "range": [0.5, 0.5, 0.4], "range_without_RPBE": [0.4, 0.4, 0.3]}}, "backward": {"rev-vdW-DF2_zero_point_change_to_the_top_eV": -0.01, "rev-vdW-DF2_prefactor_over_the_top_at_300_°C_per_s": "7.2e+12", "log10_rate_constant_per_s": {"rev-vdW-DF2": [-0.2, 2.1, 3.7], "r²SCAN+rVV10": [1.4, 3.4, 4.8], "optB88-vdW": [-1.3, 1.2, 2.9], "RPBE": [0.4, 2.6, 4.1], "range": [2.7, 2.2, 1.9], "range_without_RPBE": [2.7, 2.2, 1.9]}}}, "in_rev-vdW-DF2": {"apart": {"(Cp)*": "C to 1 Al", "cyclo[CCHCHCHCH]*": "C to 1 Al (×3)", "H*": "H to 1 Al"}, "along_the_path": {"before": {"eV_against_the_top_on_the_structures_mesh": -1.6, "parting_C5–H6_Å": 1.09, "bonded": "C to 1 Al (×2)"}, "top": {"eV_against_the_top_on_the_structures_mesh": 0.0, "parting_C5–H6_Å": 1.29, "bonded": "C to 1 Al (×2); H to 1 Al"}, "after": {"eV_against_the_top_on_the_structures_mesh": -1.01, "parting_C5–H6_Å": 2.15, "bonded": "C to 1 Al (×3); H to 1 Al and 1 Ru"}}, "at_the_top": {"bonds_to_the_slab_Å": {"C5–Al(s)": [2.08], "H6–Al(s)": [1.88], "C7–Al(s)": [2.2]}, "own_bonds_Å": {"C1–C3": 1.41, "C3–C5": 1.43, "C5–H6": 1.29, "C5–C7": 1.49, "C1–C9": 1.4, "C7–C9": 1.43}, "bader_charge_e": -1.2, "bader_charges_e": {"C1": -0.06, "C3": -0.06, "C5": -0.61, "C7": -0.44, "C9": -0.05}, "work_function_eV": {"clean": 3.36, "with_it": 3.61}, "largest_move_of_a_slab_atom_Å": 0.23, "wavenumbers_cm-1": "401i 76 81 152 196 218 415 556 628 653 734 812 824 859 885 946 996 1034 1069 1078 1109 1157 1240 1332 1395 1430 3018 3042 3097 3117", "structure_Å": "C1 0.00 0.00 3.70; H2 -0.73 0.25 4.46; C3 0.69 0.92 2.89; H4 0.48 2.00 2.85; C5 1.54 0.24 1.96; H6 0.82 0.47 0.91; C7 1.34 -1.20 2.26; H8 2.18 -1.91 2.21; C9 0.41 -1.29 3.34; H10 0.12 -2.21 3.84; Al(s) 2.54 0.77 0.21; Al(s) 0.81 -1.73 0.19"}}, "run_times": ["a search for a fragment's poses with the learned potential PET-MAD (94 atoms): 660 s on 16 vCPUs (AMD EPYC).", "a search for a step's saddles with the learned potential PET-MAD (94 atoms): 1,148 s on 16 vCPUs (AMD EPYC).", "rev-vdW-DF2 search for a saddle and its ends in our DFT code, with the learned potential PET-MAD choosing the steps, 2 runs (94 atoms): 858 to 1,149 s each on 16 vCPUs (AMD EPYC).", "rev-vdW-DF2 relaxation of a slab in our DFT code (84 atoms): 28 s on 16 vCPUs (AMD EPYC).", "rev-vdW-DF2 single point on a slab in our DFT code, with a search for lower electronic states, 3 runs (84 to 94 atoms): 16 to 390 s each on 16 vCPUs (AMD EPYC).", "r²SCAN+rVV10 single point on a slab in our DFT code, with a search for lower electronic states, 2 runs (84 to 94 atoms): 105 to 235 s each on 16 vCPUs (AMD EPYC).", "optB88-vdW single point on a slab in our DFT code, with a search for lower electronic states, 2 runs (84 to 94 atoms): 30 to 64 s each on 16 vCPUs (AMD EPYC).", "RPBE single point on a slab in our DFT code, with a search for lower electronic states, 2 runs (84 to 94 atoms): 25 to 49 s each on 16 vCPUs (AMD EPYC).", "searches for saddles and their ends with a learned potential, and not DFT (94 atoms): 27 s on one shared H100.", "rev-vdW-DF2 force constants of an adsorbate by finite differences in our DFT code, 2 runs (94 atoms): 627 to 642 s each on 16 vCPUs (AMD EPYC)."]}